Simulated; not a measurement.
{"formula": "TlAgZrCl6", "space_group": "P-31c", "property": "refractive index and optical absorption", "method": {"name": "r²SCAN+rVV10 by independent particles, moved to HSE06's gap, without excitons, local fields, phonons or spin–orbit coupling", "program": "dft", "known_error": "In our tests on 54 crystals with direct gaps over 1.2 eV, it missed the refractive index measured below the gap by 3% on average, while Abbe numbers were about a quarter too high, and absorption near the edge was often only half the measured."}, "notes": ["If p, d or f levels of Tl form a band edge, spin–orbit coupling mixes them, which can brighten a weak or forbidden transition, though not one that parity forbids.", "The onsets share the error of HSE06's gap. In our tests on nine compounds of Cu with an early transition metal, HSE06 was usually too wide, by 0.3 eV on average, and in two such oxides of Ag it was within 0.25.", "In our tests on five halides of Tl or Pb, HSE06's gap with the coupling was 0.4 to 1.0 eV narrower than the measured one.", "The remaining notes are on the crystal's structure and ground state.", "r²SCAN+rVV10 puts Cu's and Ag's filled d levels too high, so such a compound's gap is typically 1 to 2 eV too narrow, and can close."], "caution": "Some of these results are doubtful; see the notes after them.", "structure": {"cell": {"a": 6.896, "c": 12.786}, "sites": [["Tl", "2b", 0, 0, 0], ["Ag", "2c", "1/3", "2/3", 0.25], ["Zr", "2d", "2/3", "1/3", 0.25], ["Cl", "12i", 0.0281, 0.3909, 0.6364]], "relaxed_in": "r²SCAN+rVV10", "starting_structure": "a calculated one from the Alexandria database"}, "values": {"refractive_index_at_long_wavelengths": 1.9, "electronic_permittivity": 3.62, "refractive_index_at_589_nm": 1.96, "refractive_index_at_589_nm_by_polarisation": {"across c": 1.97, "along c": 1.95}, "birefringence_at_long_wavelengths": 0.023, "birefringence_at_589_nm": 0.029, "abbe_number": 19, "onset_of_direct_absorption_at_1_per_μm_eV": 3.58, "onset_above_band_gap_eV": 0.17, "onset_of_direct_absorption_at_10_per_μm_eV": 3.7, "direct_absorption_at_589_nm_per_μm": 0, "efficiency_of_an_ideal_solar_cell_0.5_μm_thick_by_direct_absorption_percent": 0.9}, "ground_state": {"method": "r²SCAN+rVV10", "program": "dft", "energy_above_hull_meV_per_atom": 42, "magnetic_order": "none"}, "notes_on_the_results": {"notes": ["Every transition is moved up by 0.96 eV, which makes the least direct gap 3.58 eV, as in HSE06. The band gap in HSE06 is 3.41 eV, and without phonons nothing is absorbed between the two.", "The transition across r²SCAN+rVV10's least direct gap, at M, is weak: its Kane energy 2|p|²/m is 0.09 eV, as a mean over polarisations (0.13 across c and 0.00 along c). The first transition at that point whose mean Kane energy is 1 eV or more lies 1.98 eV higher.", "The polarisations' onsets lie close together: their spread, from where one reaches 1 per μm to where all do, is 0.03 eV.", "Up to 11 eV, the mean ε₂, smoothed by 0.1 eV, has 5 peaks, of which the lowest in energy and the most prominent are 1.5 at 3.8 eV, 2.7 at 4.8 eV, 3.7 at 5.8 eV and 3.7 at 7.7 eV.", "Spin–orbit coupling, which is left out, narrows the least direct gap by 0.07 eV, and may move the onsets by as much."]}, "run_times": {"this_property": ["HSE06 single point with band energies (18 atoms, 32 k-points, bands at 2 k-points): 78 s on 16 vCPUs (Intel Xeon).", "r²SCAN+rVV10 single point with independent-particle optics (18 atoms, 48 k-points, 189 bands, k·p interpolation between the k-points): 2.3 min on 4 vCPUs (Intel Xeon).", "r²SCAN+rVV10 single point with independent-particle optics (18 atoms, 48 k-points, 1 k-point for the optics, 50 empty bands): 61 s on 4 vCPUs (Intel Xeon).", "Together these used 34 vCPU-minutes."]}}